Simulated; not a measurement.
{"step": "cyclo[CCHCHCHCH]* → CHCHCHCHC*", "face": "RhAl(110)", "about": "Part of a network of reactions for the thermal atomic layer deposition of RhAl on itself. The slab was cut from the crystal at rev-vdW-DF2's lattice (a = 2.990 Å), and is 6.4 Å thick, with its lowest 50% of atoms held and Al and Rh outermost. In rev-vdW-DF2 it had the lowest surface energy of 8 endings of 5 low-index faces that aren't polar, each in its smallest cell, at chemical potentials midway between those of the film's equilibria with its two neighbouring solids. In rev-vdW-DF2's tests of this slab with Cl, CO and an adatom, a finer k-mesh than the energies' moved an energy of adsorption by up to 0.04 eV (2.3%), a wider cell (where the site was the same) by 0.009 eV (0.5%), and more held layers by 0.06 eV (3.7%), where the percentages are of those energies' mean size.", "method": "Plane-wave PAW DFT in our DFT code. rev-vdW-DF2 made the structures and vibrations, from starts that learned potentials proposed, and r²SCAN+rVV10, optB88-vdW and RPBE are single points on those structures. optB88-vdW is close kin to rev-vdW-DF2, so their agreement shows little, and RPBE has no dispersion, so it binds large fragments too weakly. A star marks what is adsorbed. Each fragment is alone in its cell on a clean face, where a film that grows is crowded and rough. Energies are electronic, with no zero-point energy unless they say so. The slab is Al32Rh32, with its lowest 32 atoms held, in a cell of 1.01 nm² by 25 Å, with a dipole correction. Its k-mesh is 2×2 shifted for structures and 3×3 for energies, which are extrapolated from a Gaussian smearing of 0.2 eV. Each energy had a search for lower electronic states. rev-vdW-DF2's also tested for a magnet, and the other methods have spin only where it found one. Wavenumbers are with the slab held still, so by the reduced mass the stretch of a bond to one of its atoms is too low, by up to about half where that atom is much the lighter. Reactants and products are each at their lowest found, and apart, from runs that aren't among those timed here. Atoms count as bonded within 1.22 times the sum of their covalent radii plus 0.1 Å, and hollows of different stacking aren't told apart.", "search": "The learned potential PET-MAD began 18 scans and 40 guesses with the bonds half made, and refined the lowest, which it also tried at 24 other places. Another learned potential climbed from 32 copies of the lowest tops. DFT tried 3 of the lowest paths, and a lower one may exist. Moves between sites and conformers are taken to be faster than the step. One calculator jumped between all these structures, which is the likely cause of any warning on its trajectory's energy.", "known_errors": ["Against 15 barriers of small molecules on Ru, Rh, Ir and NiAl, derived from measurements (three are those of functionals that match molecular beams, one of them RPBE), the mean absolute error was 0.41 eV (46% of the mean size) in rev-vdW-DF2, 0.50 (55%) in r²SCAN+rVV10, 0.35 (39%) in optB88-vdW and 0.16 (18%) in RPBE. On average rev-vdW-DF2 put the 7 from the gas 0.56 eV (77%) too low, the 5 splittings on the surface 0.29 eV (31%) too low and the 3 recombinations 0.28 eV (22%) too high. In rev-vdW-DF2, 29 differences between them of over 0.2 eV (0.87 on average) were 58% off, and 86% had the right sign. So rev-vdW-DF2 missed our pass mark (0.2 eV and 25%, with differences under 50% off and 85% right in sign). RPBE met it. Trends between faces are barely tested. No measured case had a halogen, a precursor or a large ligand, or was on Mo or a silicide.", "A random 162 steps were searched again on PET-MAD alone, about three times as hard and from another seed. In rev-vdW-DF2 its top was over 0.1 eV lower (about 14% of a typical barrier) in 24, and that much higher in 11. Only 10 of the lower ones were converged saddles that lead to the products, and those were at most 0.5 eV lower.", "As a test of the program alone, VASP made r²SCAN+rVV10 single points on the same structures for 1099 steps of smaller fragments without spin. Its barriers differed from our DFT code's by a mean 0.004 eV (0.6% of their mean size), and by at most 0.03."], "outcome": "The top is a saddle that was converged on DFT's forces, with a negative curvature along its mode. DFT relaxations from its two sides gave the structures before and after it. Those could stop at 0.05 eV/Å, so either may be a shelf and no true minimum.", "top_above_the_reactants_eV": {"rev-vdW-DF2": 1.11, "r²SCAN+rVV10": 1.1, "optB88-vdW": 1.17, "RPBE": 1.19, "range": "0.09 eV, 8% of their mean size (0.07 eV without RPBE)"}, "reaction_energy_eV": {"rev-vdW-DF2": 0.53, "r²SCAN+rVV10": 0.47, "optB88-vdW": 0.61, "RPBE": 0.5, "range": "0.14 eV, 27% of their mean size (0.14 eV without RPBE)", "signs": "agree"}, "rates": {"about": "By transition-state theory, at kT/h over the highest in free energy of the top and the two sides, with no tunnelling, diffusion or count of equivalent paths. Where two fragments meet, a constant is per site, and is to be multiplied by both coverages. The adsorbate's atoms vibrate harmonically on a rigid slab, with imaginary modes and those under 50 cm⁻¹ raised to that, which understates the entropy of what is loosely bound.", "°C": [200, 300, 400], "forward": {"rev-vdW-DF2_zero_point_change_to_the_top_eV": -0.09, "rev-vdW-DF2_prefactor_over_the_top_at_300_°C_per_s": "4.9e+12", "log10_rate_constant_per_s": {"rev-vdW-DF2": [1.7, 3.7, 5.1], "r²SCAN+rVV10": [1.9, 3.8, 5.2], "optB88-vdW": [1.1, 3.2, 4.7], "RPBE": [0.9, 3.0, 4.5], "range": [1.0, 0.8, 0.7], "range_without_RPBE": [0.8, 0.6, 0.5]}}, "backward": {"rev-vdW-DF2_zero_point_change_to_the_top_eV": -0.02, "rev-vdW-DF2_prefactor_over_the_top_at_300_°C_per_s": "3.2e+12", "log10_rate_constant_per_s": {"rev-vdW-DF2": [6.5, 7.6, 8.3], "r²SCAN+rVV10": [5.9, 7.1, 8.0], "optB88-vdW": [6.7, 7.8, 8.5], "RPBE": [5.3, 6.6, 7.5], "range": [1.4, 1.2, 1.0], "range_without_RPBE": [0.8, 0.7, 0.5]}}}, "in_rev-vdW-DF2": {"apart": {"cyclo[CCHCHCHCH]*": "C to 1 Al; C to 1 Rh (×2)", "CHCHCHCHC*": "C to 1 Al and 2 Rh (×2); H to 1 Rh"}, "along_the_path": {"before": {"eV_against_the_top_on_the_structures_mesh": -1.09, "parting_C1–C8_Å": 1.44, "bonded": "C to 1 Al and 1 Rh; C to 1 Rh; C to 1 Al"}, "top": {"eV_against_the_top_on_the_structures_mesh": 0.0, "parting_C1–C8_Å": 2.51, "bonded": "C to 1 Al and 2 Rh; C to 1 Rh; C to 1 Al and 1 Rh"}, "after": {"eV_against_the_top_on_the_structures_mesh": -0.01, "parting_C1–C8_Å": 2.8, "bonded": "C to 1 Al and 2 Rh; C to 1 Rh; C to 1 Al and 1 Rh"}}, "at_the_top": {"bonds_to_the_slab_Å": {"C1–Al(s)": [2.02], "C1–Rh(s)": [2.09, 2.16], "C2–Rh(s)": [2.28], "C8–Al(s)": [2.1], "C8–Rh(s)": [2.16]}, "own_bonds_Å": {"C1–C2": 1.4, "C2–H3": 1.1, "C2–C4": 1.46, "C4–H5": 1.09, "C4–C6": 1.37, "C6–H7": 1.1, "C6–C8": 1.46, "C8–H9": 1.1}, "bader_charge_e": -1.29, "bader_charges_e": {"C1": -0.71, "C2": -0.06, "H3": 0.05, "C4": -0.05, "H5": 0.04, "C6": -0.13, "H7": 0.06, "C8": -0.55, "H9": 0.06}, "work_function_eV": {"clean": 5.05, "with_it": 4.49}, "d_band_centre_of_the_bonded_atoms_when_clean_eV": -1.61, "largest_move_of_a_slab_atom_Å": 0.18, "wavenumbers_cm-1": "101 133 174 185 279 330 392 451 493 532 598 710 786 794 884 965 1018 1074 1139 1172 1339 1363 1487 2967 3023 3036 3078", "structure_Å": "C1 0.00 0.00 1.27; C2 -0.97 -0.58 2.08; H3 -1.71 0.04 2.60; C4 -0.81 -1.95 2.57; H5 -1.62 -2.42 3.13; C6 0.37 -2.61 2.35; H7 0.53 -3.60 2.79; C8 1.47 -2.00 1.61; H9 2.31 -1.67 2.23; Al(s) 1.30 -0.77 -0.08; Rh(s) -1.49 -0.70 -0.13; Rh(s) 0.18 1.60 -0.06; Rh(s) 2.07 -3.18 -0.10"}}, "doubts": ["Some of these results are doubtful; see the notes after them."], "notes_on_the_results": {"doubts": ["On a rigid slab the saddle has no imaginary mode, so its lowest one is left out of the rates."]}, "run_times": ["a search for a fragment's poses with the learned potential PET-MAD (73 atoms): 447 s on 16 vCPUs (Intel Xeon).", "a search for a step's saddles with the learned potential PET-MAD (73 atoms): 243 s on 16 vCPUs (AMD EPYC).", "rev-vdW-DF2 search for a saddle and its ends in our DFT code, with the learned potential PET-MAD choosing the steps, 2 runs (73 atoms): 231 to 1,421 s each on 16 vCPUs (AMD EPYC).", "rev-vdW-DF2 relaxation of a slab in our DFT code (64 atoms): 21 s on 16 vCPUs (AMD EPYC).", "rev-vdW-DF2 single point on a slab in our DFT code, with a search for lower electronic states, 3 runs (64 to 73 atoms): 12 to 234 s each on 16 vCPUs (AMD EPYC, Intel Xeon).", "r²SCAN+rVV10 single point on a slab in our DFT code, with a search for lower electronic states, 2 runs (64 to 73 atoms): 72 to 210 s each on 16 vCPUs (AMD EPYC, Intel Xeon).", "optB88-vdW single point on a slab in our DFT code, with a search for lower electronic states, 2 runs (64 to 73 atoms): 21 to 55 s each on 16 vCPUs (AMD EPYC, Intel Xeon).", "RPBE single point on a slab in our DFT code, with a search for lower electronic states, 2 runs (64 to 73 atoms): 18 to 34 s each on 16 vCPUs (AMD EPYC).", "searches for saddles and their ends with a learned potential, and not DFT (73 atoms): 17 s on one shared H100.", "rev-vdW-DF2 force constants of an adsorbate by finite differences in our DFT code, 2 runs (73 atoms): 187 to 397 s each on 16 vCPUs (AMD EPYC)."]}